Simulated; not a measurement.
{"subject": "A step of wet etching: the Si–N bond of Si(OH)₃–NHSi(CH₃)₃, attacked in water by HF with H₃O⁺, with 3 further water molecules", "context": "The cluster is a free molecule that stands for one site of SiCN, with no lattice to hold it. The etchant is met in acidified HF. Clusters and etchants are crossed systematically, so this needn't be a workable etch, and one step's rate isn't a film's etch rate.", "cluster_smiles": "C[Si](C)(C)[NH:2][Si:1](O)(O)O", "etchant_smiles": "[FH:3].[OH3+]", "numbered_atoms": "1 is the centre, 2 leaves it, and 3 or an atom like it attacks. Protons on N, O, S and halogens are free to move, so the names are of the starting forms.", "total_charge": 1, "method": {"search": "A learned potential (OrbMol-v2), with a correction for the solvent that we fitted to DFT, searched at random for the complexes, intermediates and saddles, with protons passing directly or by way of the other molecules. It kept only paths on which the named etchant breaks the named bond, though a water may bind the centre too, and which leave the cluster's other bonds whole. So an attack by another of the molecules, on another bond or on a capping group may be faster. Most of that search ran on a quicker network that we taught to copy the potential, which then refined the lowest. All structures are closed shells, so no path by way of radicals, or of the solid's own electrons and holes, was searched.", "structures_and_vibrations": "B3LYP-D4 in PySCF, in a C-PCM continuum of water with SMD's radii (but at least 2 Å for metals), then converged the lowest candidates, followed each saddle downhill to both its ends by relaxations in short steps, and gave the vibrations, by differences of its forces. Its basis is def2-SVP on H to F, and def2-TZVP on heavier atoms without the main groups' f functions, with diffuse functions on N, chalcogens and halogens. Every structure, vibration and energy here is from DFT or beyond. ", "energies": "Final energies are single points by PySCF, in the def2-TZVPD basis with density fitting, in SMD's continuum of water at 25 °C, with SMD18's radii for Br and I and at least 2 Å for each metal. Elements past Kr have def2's scalar-relativistic core potentials, and there is no other relativity, no spin–orbit coupling and no counterpoise correction. The second continuum is C-PCM, with 1.2 times the van der Waals radii (1.32 Å for H, and at least 2.4 Å for metals) and no surface tensions. The values in a vacuum are on the same structures. There most ions with two or more negative charges don't bind their last electrons, which only the basis holds in. CCSD(T) is a composite estimate of its basis limit in a vacuum, with ωB97M-V's solvation energy added: Hartree–Fock in quadruple zeta, MP2's correlation extrapolated from triple and quadruple zeta (both by PySCF), and Psi4's DLPNO-CCSD(T) less its local MP2 in triple zeta, with its normal cut-offs, but for a tight one on pairs and looser ones on triples. The bases are jun-cc-pV(n+d)Z for H, B to F and Al to Cl, cc-pwCVnZ for the d block, and aug-cc-pwCVnZ less its highest diffuse shell for the heavier p block, with core potentials from Cu on. The d block's outer cores and the heavier p block's d shells are correlated, and other cores are frozen. On 14 small reactions of ours, the local approximation was 0.014 eV (0.6% of their mean size) from canonical CCSD(T) on average, and at most 0.04 eV (3%), and bound every complex a little too weakly.", "charges_and_bond_orders": "Charges, Wiberg's bond orders (both in intrinsic atomic orbitals) and frontier levels are ωB97M-V's in SMD. Atoms are numbered by their lines in that point's own structure, and angles are in degrees.", "free_energies": "A free energy adds to each method's energy the zero-point and thermal terms of a rigid rotor and harmonic oscillator, with Grimme's free-rotor entropy for soft modes, at 1 mol/L. Each state is the lowest arrangement that was found for it, with no symmetry number or entropy of conformers, so values are for one bond. Changes of conformer and of hydrogen bonds, the moves of protons away from an intermediate's centre or within the reactants' and products' complexes, and a metal's uptake of water are all taken to be fast.", "barriers_and_rates": "The barrier is the largest rise in free energy along the path, from the separate reactants, their complex, or any intermediate that is reached before that rise's top. B3LYP-D4, with estimated thermal terms, judges which minima off the path are so reached. But where such a minimum seemed deep enough to raise the barrier, and its way in lay within about 30 kJ/mol of that top, ωB97M-V at 25 °C settles it for all methods. Every method's barrier is along the path that is lowest by ωB97M-V, which needn't be its own lowest. Rates are Eyring's, with no tunnelling or recrossing. The continuum is that of pure water at 25 °C at every temperature, which is a rough stand-in for a hot or concentrated bath, and its own entropy is counted in the energy. Bringing molecules together costs a gas's entropy here, so a barrier from the separate reactants probably grows too fast with temperature, by roughly 15 kJ/mol in 100 K, and these rates give no reliable activation energy."}, "known_errors": "These calculations missed their check against measurements, in every method. On 31 measured rates of molecules in water, ωB97M-V's barriers are 13 kJ/mol (17%) off on average, which is over a hundredfold in rate. It orders 49 of 53 clearly different pairs of molecules' rates rightly, but its differences are about as far off as the measured ones are large. Against 19 etch rates of Si, Ge and their compounds, each taken as one site's barrier, it's 27 kJ/mol (30%) off, and orders only 16 of 21 clear pairs rightly, so it doesn't predict selectivities. Its 22 activation energies are 30 kJ/mol (51%) too low on average. No molecule tested an oxidation, fluoride's attack on Si, or any bond of Si or Ge but Si–O, and nothing tested HfO₂, ZrO₂, a low-k film or any III–V compound but AlN. For Si–N bonds, ωB97M-V's barriers are 38 kJ/mol (40%) too low on average against six etch rates of silicon nitride, and they wrongly make it faster than silica in dilute HF. In our own tests, three new searches in place of the one, with an earlier and less thorough way of following them up, moved 102 barriers by 4 kJ/mol (6%) on average, 13 of them by over 10, and by at most 26. Converging and vibrating the structures again in a triple-zeta basis on every atom moved 21 smaller cases' barriers by 1.2 kJ/mol (1.4%) on average, and by at most 4. The forces leave out the grid's response. Adding it, on a finer grid, moved 34 structures' free energies by 0.3 kJ/mol on average (0.4% of a typical barrier), and by at most 3.", "separate_reactants": {"about": "The zero of every level is the cluster alone at 1 mol/L, and the etchant together with its waters at 1 mol/L, each in the continuum. That leaves out the coming together of HF and H₃O⁺ from a dilute bath, whose free energy is +21 kJ/mol by ωB97M-V at 1 mol/L, from three waters round each.", "cluster": {"centre": "Si6", "centre's_charge": 1.9, "centre's_neighbours": [{"atoms": "Si6–N5", "group": "NH(Si), which leaves", "length_ang": 1.694, "bond_order": 0.82, "charge": -1.2, "hydrogen_bonds_accepted": 0}, {"atoms": "Si6–O7", "group": "OH", "length_ang": 1.649, "bond_order": 0.74, "charge": -0.92, "hydrogen_bonds_accepted": 0, "angle_from_the_leaving_atom": 105}, {"atoms": "Si6–O8", "group": "OH", "length_ang": 1.648, "bond_order": 0.73, "charge": -0.92, "hydrogen_bonds_accepted": 0, "angle_from_the_leaving_atom": 115}, {"atoms": "Si6–O9", "group": "OH", "length_ang": 1.648, "bond_order": 0.73, "charge": -0.92, "hydrogen_bonds_accepted": 0, "angle_from_the_leaving_atom": 115}], "highest_filled_eV": -9.479, "lowest_empty_eV": 0.678}, "etchant_with_its_waters": {"molecules": "HF + H₃O⁺ + 3 H₂O", "highest_filled_eV": -12.274, "imaginary_modes_counted_as_real_per_cm": ["30i"]}}, "mechanism": "associative: the centre takes a new group, and the bond breaks afterwards", "lowest_path_found": [{"point": "the reactants' complex", "molecules": "Si₂C₃H₁₄NO₃⁺ + F⁻ + H₃O⁺ + 3 H₂O", "free_energy_at_25_C_kJ_per_mol": {"ωB97M-V": -9.3, "PBE0-D3(BJ)": -12.9, "r²SCAN-D4": -12.5, "LC-ωPBE-D3(BJ)": -8.7, "ωB97M-V in C-PCM": -9.9}, "energy_without_thermal_terms_by_ωB97M-V_kJ_per_mol": -85.3, "centre": "Si6", "centre's_charge": 1.93, "centre's_neighbours": [{"atoms": "Si6–N5", "group": "NH₂(Si), which leaves", "length_ang": 1.809, "bond_order": 0.57, "charge": -0.96, "hydrogen_bonds_accepted": 0}, {"atoms": "Si6–O7", "group": "OH", "length_ang": 1.619, "bond_order": 0.79, "charge": -0.9, "hydrogen_bonds_accepted": 0, "angle_from_the_leaving_atom": 104}, {"atoms": "Si6–O8", "group": "OH", "length_ang": 1.616, "bond_order": 0.81, "charge": -0.93, "hydrogen_bonds_accepted": 0, "angle_from_the_leaving_atom": 108}, {"atoms": "Si6–O9", "group": "OH", "length_ang": 1.62, "bond_order": 0.8, "charge": -0.93, "hydrogen_bonds_accepted": 0, "angle_from_the_leaving_atom": 107}]}, {"point": "saddle 1", "what": "Between the two ends of its descents, Si6–F10 forms.", "unstable_mode_per_cm": "184i", "that_mode_mostly_changes": ["Si6–F10"], "free_energy_at_25_C_kJ_per_mol": {"ωB97M-V": 7.9, "PBE0-D3(BJ)": 11.4, "r²SCAN-D4": 8.2, "LC-ωPBE-D3(BJ)": 10.5, "ωB97M-V in C-PCM": 2.3}, "energy_without_thermal_terms_by_ωB97M-V_kJ_per_mol": -65.8, "centre": "Si6", "centre's_charge": 1.9, "centre's_neighbours": [{"atoms": "Si6–N5", "group": "NH₂(Si), which leaves", "length_ang": 1.847, "bond_order": 0.54, "charge": -0.93, "hydrogen_bonds_accepted": 0}, {"atoms": "Si6–O7", "group": "OH", "length_ang": 1.625, "bond_order": 0.75, "charge": -0.89, "hydrogen_bonds_accepted": 1, "angle_from_the_leaving_atom": 101}, {"atoms": "Si6–O8", "group": "OH", "length_ang": 1.632, "bond_order": 0.78, "charge": -0.9, "hydrogen_bonds_accepted": 0, "angle_from_the_leaving_atom": 97}, {"atoms": "Si6–O9", "group": "OH", "length_ang": 1.632, "bond_order": 0.78, "charge": -0.9, "hydrogen_bonds_accepted": 0, "angle_from_the_leaving_atom": 97}, {"atoms": "Si6–F10", "group": "F", "length_ang": 2.34, "bond_order": 0.17, "charge": -0.64, "hydrogen_bonds_accepted": 1, "angle_from_the_leaving_atom": 172}]}, {"point": "intermediate 1", "what": "an adduct", "molecules": "Si₂C₃H₁₄NO₃F + H₃O⁺ + 3 H₂O", "free_energy_at_25_C_kJ_per_mol": {"ωB97M-V": -40.2, "PBE0-D3(BJ)": -36.6, "r²SCAN-D4": -38.3, "LC-ωPBE-D3(BJ)": -39.5, "ωB97M-V in C-PCM": -33.8}, "energy_without_thermal_terms_by_ωB97M-V_kJ_per_mol": -124.7, "centre": "Si6", "centre's_charge": 1.9, "centre's_neighbours": [{"atoms": "Si6–N5", "group": "NH₂(Si), which leaves", "length_ang": 1.945, "bond_order": 0.44, "charge": -0.92, "hydrogen_bonds_accepted": 0}, {"atoms": "Si6–O7", "group": "OH", "length_ang": 1.677, "bond_order": 0.68, "charge": -0.88, "hydrogen_bonds_accepted": 1, "angle_from_the_leaving_atom": 88}, {"atoms": "Si6–O8", "group": "OH", "length_ang": 1.662, "bond_order": 0.72, "charge": -0.91, "hydrogen_bonds_accepted": 0, "angle_from_the_leaving_atom": 88}, {"atoms": "Si6–O9", "group": "OH", "length_ang": 1.682, "bond_order": 0.68, "charge": -0.88, "hydrogen_bonds_accepted": 1, "angle_from_the_leaving_atom": 87}, {"atoms": "Si6–F10", "group": "F", "length_ang": 1.713, "bond_order": 0.51, "charge": -0.64, "hydrogen_bonds_accepted": 0, "angle_from_the_leaving_atom": 179}]}, {"point": "saddle 2", "what": "Between the two ends of its descents, Si6–N5 breaks.", "unstable_mode_per_cm": "87i", "that_mode_mostly_changes": ["N5–Si6"], "free_energy_at_25_C_kJ_per_mol": {"ωB97M-V": -9.5, "PBE0-D3(BJ)": -2.9, "r²SCAN-D4": -9.5, "LC-ωPBE-D3(BJ)": 0.8, "ωB97M-V in C-PCM": -4.5}, "energy_without_thermal_terms_by_ωB97M-V_kJ_per_mol": -89.0, "centre": "Si6", "centre's_charge": 1.98, "centre's_neighbours": [{"atoms": "Si6–N5", "group": "NH₂(Si), which leaves", "length_ang": 2.769, "bond_order": 0.11, "charge": -0.99, "hydrogen_bonds_accepted": 0}, {"atoms": "Si6–O7", "group": "OH", "length_ang": 1.625, "bond_order": 0.76, "charge": -0.89, "hydrogen_bonds_accepted": 1, "angle_from_the_leaving_atom": 81}, {"atoms": "Si6–O8", "group": "OH", "length_ang": 1.629, "bond_order": 0.77, "charge": -0.89, "hydrogen_bonds_accepted": 0, "angle_from_the_leaving_atom": 79}, {"atoms": "Si6–O9", "group": "OH", "length_ang": 1.643, "bond_order": 0.71, "charge": -0.88, "hydrogen_bonds_accepted": 1, "angle_from_the_leaving_atom": 78}, {"atoms": "Si6–F10", "group": "F", "length_ang": 1.623, "bond_order": 0.6, "charge": -0.6, "hydrogen_bonds_accepted": 0, "angle_from_the_leaving_atom": 178}]}, {"point": "the products' complex", "molecules": "SiC₃H₁₂N⁺ + SiH₃O₃F + 4 H₂O", "free_energy_at_25_C_kJ_per_mol": {"ωB97M-V": -93.6, "PBE0-D3(BJ)": -91.0, "r²SCAN-D4": -92.1, "LC-ωPBE-D3(BJ)": -86.5, "ωB97M-V in C-PCM": -104.5}, "energy_without_thermal_terms_by_ωB97M-V_kJ_per_mol": -171.0, "centre": "Si6", "centre's_charge": 2.0, "centre's_neighbours": [{"atoms": "Si6–N5", "group": "NH₃(Si), which leaves", "length_ang": 3.761, "bond_order": 0, "charge": -0.77, "hydrogen_bonds_accepted": 0}, {"atoms": "Si6–O7", "group": "OH", "length_ang": 1.623, "bond_order": 0.77, "charge": -0.92, "hydrogen_bonds_accepted": 1}, {"atoms": "Si6–O8", "group": "OH", "length_ang": 1.618, "bond_order": 0.79, "charge": -0.93, "hydrogen_bonds_accepted": 0}, {"atoms": "Si6–O9", "group": "OH", "length_ang": 1.63, "bond_order": 0.75, "charge": -0.91, "hydrogen_bonds_accepted": 1}, {"atoms": "Si6–F10", "group": "F", "length_ang": 1.608, "bond_order": 0.62, "charge": -0.59, "hydrogen_bonds_accepted": 0}]}], "barrier": {"at_25_C_kJ_per_mol": {"ωB97M-V": 30.6, "PBE0-D3(BJ)": 33.7, "r²SCAN-D4": 28.7, "LC-ωPBE-D3(BJ)": 40.3, "ωB97M-V in C-PCM": 29.2}, "range_over_the_methods_kJ_per_mol": 11.6, "that_range_as_percent_of_ωB97M-V's_barrier": 38, "by_ωB97M-V_it_runs": "from intermediate 1 to saddle 2", "its_parts_by_ωB97M-V_kJ_per_mol": {"energy_in_a_vacuum": 68.5, "the_continuum": -32.8, "zero_point_energy": -5.8, "thermal_enthalpy": -0.2, "minus_T_times_entropy": 0.9}, "the_same_rise_by_the_structures'_B3LYP-D4_kJ_per_mol": 27.5}, "rates": [{"celsius": 25, "barrier_by_ωB97M-V_kJ_per_mol": 30.6, "log10_of_the_rate_per_second_with_1_mol_per_L_of_etchant_with_its_parts_together": {"ωB97M-V": 7.4, "PBE0-D3(BJ)": 6.9, "r²SCAN-D4": 7.8, "LC-ωPBE-D3(BJ)": 5.7, "ωB97M-V in C-PCM": 7.7}}, {"celsius": 80, "barrier_by_ωB97M-V_kJ_per_mol": 30.6, "log10_of_the_rate_per_second_with_1_mol_per_L_of_etchant_with_its_parts_together": {"ωB97M-V": 8.3, "PBE0-D3(BJ)": 7.9, "r²SCAN-D4": 8.6, "LC-ωPBE-D3(BJ)": 6.9, "ωB97M-V in C-PCM": 8.5}}], "other_minima": [{"point": "intermediate 2", "what": "an adduct", "molecules": "Si₂C₃H₁₅NO₃F⁺ + 4 H₂O", "free_energy_at_25_C_kJ_per_mol": {"ωB97M-V": -28.6, "PBE0-D3(BJ)": -23.9, "r²SCAN-D4": -28.0, "LC-ωPBE-D3(BJ)": -27.9, "ωB97M-V in C-PCM": -27.5}, "energy_without_thermal_terms_by_ωB97M-V_kJ_per_mol": -106.4, "centre": "Si6", "centre's_charge": 1.92, "centre's_neighbours": [{"atoms": "Si6–N5", "group": "NH₂(Si), which leaves", "length_ang": 1.923, "bond_order": 0.47, "charge": -0.92, "hydrogen_bonds_accepted": 0}, {"atoms": "Si6–O7", "group": "OH", "length_ang": 1.656, "bond_order": 0.74, "charge": -0.9, "hydrogen_bonds_accepted": 0, "angle_from_the_leaving_atom": 88}, {"atoms": "Si6–O8", "group": "OH", "length_ang": 1.666, "bond_order": 0.7, "charge": -0.88, "hydrogen_bonds_accepted": 1, "angle_from_the_leaving_atom": 88}, {"atoms": "Si6–O9", "group": "OH₂", "length_ang": 1.725, "bond_order": 0.57, "charge": -0.74, "hydrogen_bonds_accepted": 0, "angle_from_the_leaving_atom": 88}, {"atoms": "Si6–F10", "group": "F", "length_ang": 1.694, "bond_order": 0.53, "charge": -0.64, "hydrogen_bonds_accepted": 0, "angle_from_the_leaving_atom": 177}]}], "net_reaction": {"about": "That bond's reaction with the neutral reagent, between separate molecules in the continuum with no explicit water, each at 1 mol/L but for water, which is pure. Against eight measured equilibria, ωB97M-V's net reactions are 28 kJ/mol (109%) too favourable for the four in which HF replaces a borate's OH, and 6 (47%) off on average for the rest. Against the NBS tables (Wagman et al., J. Phys. Chem. Ref. Data 11, Suppl. 2, 1982), ωB97M-V in SMD hydrates a lone HF 14 kJ/mol (43%) too weakly, and a water 4 kJ/mol (16%) too strongly, which by itself makes the side with HF too high.", "smiles": "C[Si](C)(C)N[Si](O)(O)O + F >> C[Si](C)(C)N + O[Si](O)(O)F", "free_energy_at_25_C_kJ_per_mol": {"ωB97M-V": -69.4, "PBE0-D3(BJ)": -65.0, "r²SCAN-D4": -74.5, "LC-ωPBE-D3(BJ)": -62.8, "CCSD(T)": -70.8, "ωB97M-V in C-PCM": -73.1}, "energy_without_thermal_terms_by_ωB97M-V_kJ_per_mol": -57.2}, "other_saddles_or_held_points": {"about": "These are the structures' own B3LYP-D4 energies, with no thermal terms, above the reactants' complex. None is on the paths above.", "list": [{"between": ["intermediate 2", "intermediate 1"], "is_a_saddle": true, "energy_kJ_per_mol": 9.9, "changing_bonds_ang": ["O–H 1.15", "O–H 1.27"]}, {"between": ["the products' complex", "intermediate 2"], "is_a_saddle": true, "energy_kJ_per_mol": 45.4, "changing_bonds_ang": ["N–Si 2.50", "O–H 1.50", "O–H 1.03", "O–H 1.08", "O–H 1.38"]}]}, "starts_in_the_search": 9630, "series": ["Si(OH)₃ bound to N, in which what changes is the group that leaves", "Si(OH)₃–NHSi(CH₃)₃ with each etchant"], "structures_ang": {"the separate cluster": ["C 1.426 1.243 0.426", "Si 0.857 -0.470 -0.054", "C 1.363 -1.723 1.239", "C 1.576 -0.962 -1.709", "N -0.893 -0.446 -0.171", "Si -2.024 0.796 0.048", "O -3.482 0.090 -0.260", "O -2.001 1.513 1.532", "O -1.778 2.128 -0.890", "H 2.525 1.259 0.508", "H 1.133 1.993 -0.325", "H 1.011 1.551 1.399", "H 0.973 -2.724 0.988", "H 2.461 -1.797 1.310", "H 0.973 -1.445 2.232", "H 2.676 -1.025 -1.660", "H 1.308 -0.231 -2.490", "H 1.195 -1.949 -2.024", "H -1.311 -1.348 -0.408", "H -4.280 0.628 -0.155", "H -2.039 0.931 2.305", "H -1.669 1.986 -1.842"], "the reactants' complex": ["C 1.977 2.132 1.288", "Si 1.346 1.672 -0.394", "C 0.594 3.067 -1.355", "C 2.579 0.706 -1.391", "N -0.025 0.445 -0.112", "Si -1.342 0.675 1.106", "O -1.537 2.282 1.164", "O -2.671 -0.056 0.550", "O -0.791 0.091 2.513", "F -2.642 -2.638 0.527", "O -0.814 -2.603 2.456", "O -1.209 -0.505 -2.579", "O 0.979 -2.230 0.432", "O -0.989 -2.759 -1.205", "H 1.224 2.679 1.874", "H 2.277 1.233 1.851", "H 2.864 2.778 1.181", "H 1.382 3.785 -1.636", "H 0.130 2.693 -2.283", "H -0.169 3.601 -0.772", "H 2.962 -0.158 -0.826", "H 3.434 1.350 -1.656", "H 2.127 0.338 -2.327", "H -0.464 0.254 -1.038", "H -2.237 2.682 1.701", "H -2.733 -1.055 0.554", "H -0.780 -0.897 2.633", "H -1.770 -2.735 -0.459", "H -0.916 -3.191 3.220", "H 0.439 -0.461 0.118", "H -1.577 -2.777 1.850", "H -2.115 -0.242 -2.809", "H -0.706 -0.460 -3.409", "H 1.862 -2.630 0.417", "H 0.548 -2.499 1.278", "H -0.137 -2.623 -0.678", "H -1.096 -1.943 -1.784"], "saddle 1": ["C 0.157 1.318 4.244", "Si -0.115 0.434 2.634", "C -1.910 0.165 2.257", "C 0.929 -1.091 2.479", "N 0.480 1.659 1.354", "Si 0.956 1.123 -0.348", "O -0.181 0.005 -0.661", "O 2.458 0.611 0.032", "O 0.703 2.561 -1.076", "F 1.803 0.663 -2.480", "O 0.991 -1.304 -3.528", "O -2.306 0.558 -2.341", "O -1.278 -0.619 -4.551", "O 0.397 -2.565 -1.230", "H -0.178 0.683 5.080", "H -0.412 2.261 4.282", "H 1.224 1.548 4.396", "H -2.050 -0.341 1.290", "H -2.456 1.123 2.235", "H -2.359 -0.462 3.045", "H 1.998 -0.861 2.601", "H 0.784 -1.597 1.513", "H 0.638 -1.792 3.278", "H 1.278 2.175 1.750", "H 0.048 -0.947 -0.809", "H 2.982 0.328 -0.735", "H 0.925 2.565 -2.022", "H 1.376 -0.379 -3.061", "H 0.784 -1.909 -2.766", "H 0.095 -1.073 -3.963", "H -0.253 2.378 1.267", "H -1.597 0.365 -1.686", "H -3.111 0.169 -1.966", "H -1.821 -1.372 -4.831", "H -1.754 -0.216 -3.776", "H 1.124 -2.980 -0.737", "H -0.348 -3.184 -1.169"], "intermediate 1": ["C -0.796 1.737 2.784", "Si -0.692 0.241 1.685", "C -2.322 -0.094 0.849", "C -0.080 -1.275 2.566", "N 0.453 0.677 0.311", "Si 2.377 0.396 0.381", "O 2.080 -1.240 0.164", "O 2.363 1.100 1.887", "O 2.487 1.369 -0.986", "F 4.071 0.142 0.418", "O -3.137 -0.043 -2.638", "O 0.749 1.286 -3.066", "O -0.685 -0.820 -2.977", "O 0.069 -2.447 -1.164", "H 0.153 1.933 3.303", "H -1.579 1.577 3.544", "H -1.070 2.633 2.203", "H -2.674 0.792 0.294", "H -3.087 -0.353 1.599", "H -2.236 -0.938 0.145", "H 0.919 -1.128 3.002", "H -0.045 -2.143 1.891", "H -0.782 -1.508 3.384", "H 0.321 1.678 0.122", "H 2.878 -1.790 0.130", "H 3.233 1.163 2.307", "H 3.391 1.497 -1.312", "H -3.769 -0.569 -3.154", "H -3.425 -0.136 -1.715", "H -0.388 -1.457 -2.219", "H 0.113 0.223 -0.544", "H 1.415 1.334 -2.333", "H 1.260 1.327 -3.889", "H -1.646 -0.530 -2.817", "H -0.084 0.020 -2.993", "H -0.641 -2.616 -0.525", "H 0.806 -2.041 -0.639"], "saddle 2": ["C 0.952 0.787 -2.713", "Si 0.817 -0.931 -1.996", "C -0.300 -2.014 -3.034", "C 2.516 -1.707 -1.866", "N 0.065 -0.803 -0.401", "Si -2.284 0.537 0.193", "O -1.924 -0.010 1.680", "O -2.806 -0.528 -0.924", "O -1.301 1.755 -0.308", "F -3.683 1.304 0.496", "O 0.307 -1.230 2.756", "O 1.167 2.326 0.749", "O -1.483 1.954 3.609", "O 0.935 1.315 3.062", "H -0.039 1.246 -2.847", "H 1.449 0.747 -3.697", "H 1.549 1.446 -2.062", "H -0.497 -2.977 -2.535", "H 0.177 -2.231 -4.004", "H -1.268 -1.530 -3.244", "H 2.456 -2.718 -1.431", "H 3.177 -1.100 -1.225", "H 2.991 -1.792 -2.859", "H -0.035 -1.713 0.056", "H -1.123 -0.536 1.902", "H -2.132 -1.129 -1.271", "H -1.720 2.545 -0.684", "H 0.920 -1.828 2.297", "H 0.825 0.320 2.955", "H 0.614 -0.224 0.237", "H 0.093 -1.670 3.595", "H 1.845 1.902 0.200", "H 0.307 2.134 0.302", "H -1.786 1.748 4.508", "H -1.863 1.255 3.030", "H 0.006 1.639 3.366", "H 1.077 1.711 2.109"], "the products' complex": ["C 2.273 1.007 -2.263", "Si 1.031 -0.322 -1.906", "C 0.792 -1.523 -3.298", "C 1.240 -1.129 -0.251", "N -0.588 0.574 -1.780", "Si -1.661 1.423 1.723", "O -0.564 2.046 0.703", "O -3.033 1.102 0.928", "O -1.083 0.162 2.578", "F -2.034 2.540 2.818", "O -2.691 -1.056 -0.664", "O 1.951 2.183 1.468", "O -1.675 -2.282 1.602", "O 1.598 0.251 3.364", "H 3.279 0.565 -2.358", "H 2.301 1.750 -1.450", "H 2.037 1.526 -3.206", "H 1.711 -2.114 -3.448", "H 0.565 -0.999 -4.241", "H -0.031 -2.222 -3.079", "H 2.204 -1.662 -0.216", "H 0.438 -1.861 -0.068", "H 1.227 -0.386 0.560", "H -0.843 1.063 -2.647", "H -0.568 1.280 -1.017", "H -3.032 0.339 0.293", "H -1.274 -0.761 2.260", "H -3.427 -1.502 -1.110", "H 1.669 0.522 4.292", "H -1.372 -0.069 -1.544", "H -2.374 -1.671 0.038", "H 0.399 2.132 0.984", "H 2.170 3.038 1.869", "H -0.909 -2.871 1.504", "H -2.306 -2.774 2.153", "H 1.946 1.535 2.218", "H 0.634 0.169 3.192"], "intermediate 2": ["C -1.124 0.989 2.712", "Si -0.804 -0.651 1.891", "C -2.319 -1.728 1.880", "C 0.679 -1.499 2.615", "N -0.495 -0.208 0.122", "Si 0.702 -1.188 -1.020", "O -0.133 -2.559 -0.615", "O 1.975 -0.553 -0.152", "O 0.134 -0.234 -2.339", "F 1.723 -2.008 -2.095", "O -0.106 3.219 -0.095", "O 0.853 -0.664 -4.765", "O -0.946 1.975 -2.296", "O 2.149 2.024 0.852", "H -0.235 1.638 2.654", "H -1.369 0.841 3.776", "H -1.968 1.515 2.236", "H -3.160 -1.221 1.379", "H -2.623 -1.946 2.916", "H -2.133 -2.684 1.368", "H 1.559 -0.840 2.625", "H 0.934 -2.422 2.073", "H 0.443 -1.769 3.659", "H -0.214 0.780 0.105", "H 0.178 -3.370 -1.044", "H 2.853 -0.838 -0.449", "H 0.455 -0.419 -3.293", "H -0.736 3.164 0.641", "H 0.735 2.827 0.257", "H -0.663 2.464 -1.467", "H -1.416 -0.206 -0.333", "H 1.808 -0.553 -4.907", "H 0.434 -0.024 -5.363", "H -0.369 0.725 -2.299", "H -1.912 1.899 -2.245", "H 2.969 2.418 0.518", "H 2.143 1.104 0.499"]}, "run_times": ["search by a learned potential (OrbMol-v2) plus a model of solvation (37 atoms): 758 s on 32 vCPUs (AMD EPYC).", "convergence of saddles, with the descents to their ends, by B3LYP-D4 in C-PCM water, in PySCF, 4 runs (37 atoms): 1,041 to 2,587 s each on 16 vCPUs (AMD EPYC, Intel Xeon).", "relaxation of the lowest candidates by B3LYP-D4 in C-PCM water, in PySCF, 5 runs (37 atoms): 346 to 935 s each on 16 vCPUs (AMD EPYC).", "vibrations by B3LYP-D4 in C-PCM water, in PySCF, 7 runs (37 atoms): 986 to 2,536 s each on 32 vCPUs (AMD EPYC, Intel Xeon).", "def2-TZVPD single points in PySCF, in four functionals in SMD water, and in ωB97M-V also in C-PCM and a vacuum, 7 runs (37 atoms): 1,056 to 1,341 s each on 8 vCPUs (AMD EPYC, Intel Xeon).", "search by a learned potential (OrbMol-v2) plus a model of solvation, 3 runs (15 to 22 atoms): 29 to 392 s each on 16 vCPUs (AMD EPYC, Intel Xeon).", "relaxation of the lowest candidates by B3LYP-D4 in C-PCM water, in PySCF (22 atoms): 282 s on 8 vCPUs (AMD EPYC).", "vibrations by B3LYP-D4 in C-PCM water, in PySCF (22 atoms): 285 s on 16 vCPUs (AMD EPYC).", "relaxation of the lowest candidates by B3LYP-D4 in C-PCM water, in PySCF, 4 runs (2 to 16 atoms): 12 to 165 s each on 4 vCPUs (AMD EPYC, Intel Xeon).", "vibrations by B3LYP-D4 in C-PCM water, in PySCF, 4 runs (2 to 16 atoms): 7 to 311 s each on 4 vCPUs (AMD EPYC).", "search by a learned potential (OrbMol-v2) plus a model of solvation, 2 runs (2 to 8 atoms): 11 to 142 s each on 4 vCPUs (AMD EPYC).", "def2-TZVPD single points in PySCF, in four functionals in SMD water, and in ωB97M-V also in C-PCM and a vacuum, 5 runs (2 to 22 atoms): 11 to 578 s each on 4 vCPUs (AMD EPYC)."]}